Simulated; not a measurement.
{"formula": "Hf2AlC", "space_group": "R-3m", "property": "relaxed structure and formation energy", "method": {"name": "r²SCAN", "program": "dft", "known_error": "On alloys and other crystals with few anions or none in our tests, it missed measured formation enthalpies by 0.05 eV per atom and volumes by 1.5% on average. Its competing phases and elements may have used any of our builds. Put on one zero, their energies agreed within 0.13 meV per atom in nine of ten, but about one magnetic run in fifty ended in another state."}, "notes": ["A learned potential took the relaxation's first steps, and DFT finished it. No distortion of lower symmetry was looked for, except any that an order of spins or orbitals brings, so the crystal may be unstable against one.", "The values with spin–orbit coupling rest on a further run, with no atom moved. All the others leave it out.", "The hull is built from a list of measured and predicted phases of these elements, in the same method. Most of those were relaxed by a learned potential and then loosely by DFT, which in a few left the potential's cell as it was.", "In our tests the cohesive energies of 22 transition metals missed by 0.4 eV per atom on average, and a compound carries its elements' errors in proportion.", "The states at the Fermi level are averaged over about 0.1 eV.", "The formation energy is relative to hcp Hf, fcc Al and graphite."], "structure": {"cell": {"a": 3.264, "c": 21.498}, "sites": [["Hf", "6c", 0, 0, 0.2248], ["Al", "3a", 0, 0, 0], ["C", "3b", 0, 0, 0.5]], "relaxed_in": "r²SCAN", "before_relaxation": {"source": "a calculated one from the Alexandria database", "space_group": "R-3m", "cell": {"a": 3.274, "c": 21.607}, "sites": [["Hf", "6c", 0, 0, 0.2245], ["Al", "3a", 0, 0, 0], ["C", "3b", 0, 0, 0.5]]}}, "values": {"formation_energy_eV_per_atom": -0.732, "energy_above_hull_meV_per_atom": 62, "cohesive_energy_eV_per_atom": 6.71, "band_gap_eV": 0.0, "states_at_fermi_level_per_eV_per_atom": 0.24, "unenhanced_sommerfeld_coefficient_mJ_per_K2_per_mol_of_atoms": 0.58, "density_g_per_cm3": 9.95, "volume_Å3_per_atom": 16.52, "magnetic_order": "none", "formation_energy_with_spin_orbit_eV_per_atom": -0.734, "band_gap_with_spin_orbit_eV": 0.0, "states_at_fermi_level_with_spin_orbit_per_eV_per_atom": 0.25, "dimensions_of_bonding": 3, "is_polar": false, "nearest_neighbours_Å": {"Hf–C": 2.26, "Hf–Al": 3.0}, "neighbours": {"Hf": "3 C at 2.26 Å, 3 Al at 3.00 Å and 9 Hf (3 at 3.13 and 6 at 3.26 Å)", "Al": "6 Hf at 3.00 Å and 6 Al at 3.26 Å [cuboctahedron]", "C": "6 Hf at 2.26 Å [CHf₆ octahedron]"}, "lowest_mixture_of_other_formulas": [{"formula": "Hf6Al7", "space_group": "R-3m", "share_of_atoms": 0.361, "formation_energy_eV_per_atom": -0.489, "structure_is_from": "Alexandria"}, {"formula": "Hf3AlC2", "space_group": "P6_3/mmc", "share_of_atoms": 0.333, "formation_energy_eV_per_atom": -0.898, "structure_is_by_analogy": true}, {"formula": "Hf6C5", "space_group": "C2/m", "share_of_atoms": 0.306, "formation_energy_eV_per_atom": -1.04, "structure_is_from": "Alexandria"}], "energy_above_that_mixture_meV_per_atom": 62}, "measured": ["Measured on Hf2AlC (P63/mmc): density 9.94 g/cm³ (theoretical density from lattice parameters)."], "notes_on_the_results": {"notes": ["Through its 3 C, Hf shares edges with 3 Hf, and corners with 9 Hf (Hf–C–Hf 92 to 180°). That count leaves out Al.", "Another structure of this formula, one built by analogy in space group P6_3/mmc, lies 38 meV per atom below the crystal. That structure has a formation energy of −0.770 eV per atom and 16.5 Å³ per atom, and is listed with 8 atoms in its primitive cell. On its own mesh of k-points, that structure's gap is zero in r²SCAN.", "No lower state came from starting with parallel spins."]}, "run_times": {"relaxation_and_ground_state": ["The learned potential PET-MAD, first guess at the structure, which DFT may not use (4 atoms): 12 s on 4 vCPUs (AMD EPYC).", "r²SCAN single point, 4 runs (4 atoms): from 7 s (578 k-points, light settings) to 9 s (578 k-points, spin-polarised, light settings) on 4 vCPUs (AMD EPYC), summing to 33 s.", "r²SCAN relaxation (4 atoms, 722 k-points, 5 steps): 11 s on 4 vCPUs (AMD EPYC).", "r²SCAN relaxation (4 atoms, 3,200 k-points, 5 steps): 16 s on 16 vCPUs (AMD EPYC).", "r²SCAN single point with band energies (4 atoms, 722 k-points, bands at 319 k-points): 11 s on 4 vCPUs (AMD EPYC).", "r²SCAN single point with density of states (4 atoms, 2,700 k-points): 15 s on 4 vCPUs (AMD EPYC).", "r²SCAN+SOC single point with density of states (4 atoms, 2,700 k-points): 17 s on 16 vCPUs (AMD EPYC).", "Together these used 14 vCPU-minutes."]}}